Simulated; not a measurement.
{"formula": "YNi2Zn5", "space_group": "Immm", "property": "relaxed structure and formation energy", "method": {"name": "r²SCAN", "program": "dft", "known_error": "On alloys and other crystals with few anions or none in our tests, it missed measured formation enthalpies by 0.05 eV per atom and volumes by 1.5% on average. Its competing phases and elements may have used any of our builds. Put on one zero, their energies agreed within 0.13 meV per atom in nine of ten, but about one magnetic run in fifty ended in another state."}, "notes": ["A learned potential took the relaxation's first steps, and DFT finished it. No distortion of lower symmetry was looked for, except any that an order of spins or orbitals brings, so the crystal may be unstable against one.", "The hull is built from a list of measured and predicted phases of these elements, in the same method. Most of those were relaxed by a learned potential and then loosely by DFT, which in a few left the potential's cell as it was.", "In our tests the cohesive energies of 22 transition metals missed by 0.4 eV per atom on average, and a compound carries its elements' errors in proportion.", "The states at the Fermi level are averaged over about 0.1 eV.", "A label such as Zn1 counts that element's sites, in the structure's order.", "The formation energy is relative to hcp Y (ferromagnetic in r²SCAN, unlike the real metal; the moments lower that metal by about 40 meV per Y atom), ferromagnetic fcc Ni and hcp Zn.", "Our list of phases has no other structure of this formula, so none was compared."], "structure": {"cell": {"a": 3.75, "b": 7.119, "c": 9.245}, "sites": [["Y", "2a", 0, 0, 0], ["Ni", "4j", 0.5, 0, 0.2429], ["Zn", "2d", 0.5, 0, 0.5], ["Zn", "8l", 0, 0.186, 0.3461]], "relaxed_in": "r²SCAN", "before_relaxation": {"source": "a calculated one from the Alexandria database", "space_group": "Immm", "cell": {"a": 3.729, "b": 7.351, "c": 9.343}, "sites": [["Y", "2a", 0, 0, 0], ["Ni", "4j", 0.5, 0, 0.2394], ["Zn", "2d", 0.5, 0, 0.5], ["Zn", "8l", 0, 0.1881, 0.3466]]}}, "values": {"formation_energy_eV_per_atom": -0.283, "energy_above_hull_meV_per_atom": 85, "cohesive_energy_eV_per_atom": 2.88, "band_gap_eV": 0.0, "states_at_fermi_level_per_eV_per_atom": 0.44, "unenhanced_sommerfeld_coefficient_mJ_per_K2_per_mol_of_atoms": 1.05, "density_g_per_cm3": 7.18, "volume_Å3_per_atom": 15.42, "magnetic_order": "none", "dimensions_of_bonding": 3, "is_polar": false, "nearest_neighbours_Å": {"Ni–Zn": 2.38, "Y–Ni": 2.93}, "neighbours": {"Y": "4 Ni at 2.93 Å and 14 Zn (8 at 3.25, 4 at 3.46 and 2 at 3.56 Å)", "Ni": "7 Zn (3 at 2.38 and 4 at 2.49 Å) and 2 Y at 2.93 Å", "Zn1": "2 Ni at 2.38 Å (180° apart), 8 Zn at 2.70 Å and 2 Y at 3.56 Å", "Zn2": "3 Ni (1 at 2.38 and 2 at 2.49 Å), 6 Zn at 2.65 to 2.85 Å and 2 Y at 3.25 Å"}, "shortest_distances_of_other_pairs_Å": {"Y–Y": 3.75, "Ni–Ni": 3.75}, "lowest_mixture_of_other_formulas": [{"formula": "Y2Ni3Zn14", "space_group": "R-3m", "share_of_atoms": 0.528, "formation_energy_eV_per_atom": -0.35, "structure_is_from": "our own calculations"}, {"formula": "YNi2Zn3", "space_group": "P6/mmm", "share_of_atoms": 0.417, "formation_energy_eV_per_atom": -0.407, "structure_is_by_analogy": true}, {"formula": "NiZn", "space_group": "P4/mmm", "share_of_atoms": 0.056, "formation_energy_eV_per_atom": -0.254, "structure_is_from": "the Materials Project"}], "energy_above_that_mixture_meV_per_atom": 85}, "notes_on_the_results": {"notes": ["No lower state came from starting with parallel or opposed spins."]}, "run_times": {"relaxation_and_ground_state": ["The learned potential PET-OMat, first guess at the structure, which DFT may not use (8 atoms): 11 s on 4 vCPUs (AMD EPYC).", "r²SCAN single point, 7 runs (8 atoms): from 8 s (288 k-points, light settings) to 27 s (288 k-points, spin-polarised, light settings) on 4 vCPUs (AMD EPYC), summing to 2.1 min.", "r²SCAN single point, 4 runs (16 atoms, 144 k-points, spin-polarised, light settings): 13 to 14 s each on 16 vCPUs (AMD EPYC), summing to 53 s.", "r²SCAN relaxation, 2 runs (8 atoms, 5 steps): 9 s (288 k-points) and 16 s (864 k-points) on 16 vCPUs (AMD EPYC).", "r²SCAN single point with band energies (8 atoms, 432 k-points, bands at 286 k-points): 14 s on 16 vCPUs (AMD EPYC).", "Together these used 34 vCPU-minutes."]}}